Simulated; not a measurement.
{"formula": "LaIn2AlSe6", "space_group": "C2/c", "property": "spin–orbit splittings at the band edges", "method": {"name": "r²SCAN with spin–orbit coupling", "program": "dft", "known_error": "In our tests on 11 semiconductors with no atom heavier than tellurium, r²SCAN's split-off energies were typically 5% under the measured ones (in Carrier and Wei, arXiv:cond-mat/0403409), while its gaps are usually too narrow, and its spin splittings have had only one test against measurement (Sakano et al., arXiv:1205.3005)."}, "notes": ["The bands, and so the gap, were made self-consistent with spin–orbit coupling, with no atom moved.", "The crystal has an inversion, which with time reversal keeps every level twofold, so no band's spins are split.", "Coordinates of k are in the reciprocal axes of the conventional cell.", "The remaining notes are on the crystal's structure and ground state.", "The gap in r²SCAN+rVV10 is typically 20 to 30% too narrow, by our tests."], "caution": "Some of these results are doubtful; see the notes after them.", "values": {"r²SCAN_gap_without_the_coupling_eV": 1.72, "r²SCAN_gap_with_the_coupling_eV": 1.66, "valence_top_at": "Γ", "conduction_bottom_at": "near k = (0.5, 0, −0.25)", "valence_spin_splitting_meV": 0, "valence_spin_splitting_coefficient_α_eV_Å": 0, "conduction_spin_splitting_meV": 0, "conduction_spin_splitting_coefficient_α_eV_Å": 0}, "structure": {"cell": {"a": 13.681, "b": 11.774, "c": 7.642, "beta": 113.08}, "sites": [["La", "4e", 0, 0.1601, 0.25], ["In", "8f", 0.1767, 0.4403, 0.1927], ["Al", "4e", 0, 0.8214, 0.25], ["Se", "8f", 0.1117, 0.0554, 0.6519], ["Se", "8f", 0.132, 0.2425, 0.0378], ["Se", "8f", 0.1358, 0.3825, 0.4835]], "relaxed_in": "r²SCAN+rVV10", "starting_structure": "a calculated one from the Alexandria database"}, "ground_state": {"method": "r²SCAN+rVV10", "program": "dft", "energy_above_hull_meV_per_atom": 103, "magnetic_order": "none"}, "notes_on_the_results": {"notes": ["Without the coupling, the valence edge at Γ has three levels within 332 meV. With it, the second pair of levels there lies 191 meV lower than the first, and the third 501 meV lower. The closest fit to one threefold level has a split-off energy of 330 meV. That doesn't count as a value, since levels so far apart may be unrelated, and fit by chance.", "Without the coupling, the conduction edge isn't a threefold level that lies clear of the other bands, so it gets no split-off energy."]}, "run_times": {"this_property": ["r²SCAN single point (20 atoms, 18 k-points): 22 s on 4 vCPUs (Intel Xeon).", "r²SCAN single point (20 atoms, 75 k-points): 21 s on 16 vCPUs (Intel Xeon).", "r²SCAN single point with band energies, 2 runs (20 atoms, 18 k-points): 8 s (bands at 21 k-points) and 27 s (bands at 65 k-points) on 16 vCPUs.", "r²SCAN single point with band energies (20 atoms, 18 k-points, bands at 10 k-points): 37 s on 4 vCPUs (Intel Xeon).", "r²SCAN+SOC single point with band energies (20 atoms, 18 k-points, with a search for the band edges over many further k-points): 27 s on 16 vCPUs (AMD EPYC).", "Together these used 26 vCPU-minutes."]}}